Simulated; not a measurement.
{"property": "hyperfine couplings of a paramagnetic defect, as ESR and ENDOR would see them", "host": "hafnon, HfSiO₄", "formula": "HfSiO4", "defect": "Y on a site of Hf next to a vacancy of O", "symbol": "Y_Hf–v_O", "charge": 0, "spin_S": "1/2", "method": "Every coupling is calculated by DFT, and not measured, in the plane-wave PAW program VASP 6.6.1 (a patched build), with the tensors as in Szász, Hornos, Marsman and Gali (Phys. Rev. B 88, 075202). Each is under its method's name: the screened hybrid HSE06; DD-PBE0, an unscreened hybrid with a share of 1/ε∞ = 0.269 of exact exchange (with ε∞ from r²SCAN in our DFT code); the meta-GGA r²SCAN; or the GGA PBEsol. With less exact exchange a trapped carrier tends to spread further. The cell has 180 sites, on r²SCAN's lattice from our DFT code, with the Γ point alone, a cutoff of 400 eV and the PAW files Hf_sv, O, Si_GW and Y_sv. The starting structure and the spin came from an earlier search over sites, shapes and spins, in r²SCAN and HSE06 in our DFT code. HSE06 relaxed it at that spin, aiming at forces under 0.05 eV/Å. Each method was then made self-consistent at that one structure and spin, from HSE06's orbitals. The contact term includes VASP's perturbative term for the core's polarisation at O, which VASP finds with a GGA's potential in every method. It leaves out the frozen core's polarisation at Hf, Si and Y. No quadrupole coupling is given for Hf, as the field gradient there depends too much on the PAW file or on spin–orbit coupling. The calculation is scalar-relativistic, with no spin–orbit coupling, and so has no g shift and no orbital term. It has no vibrations either. Nuclear spins, moments and abundances are from EasySpin's table, after Stone (IAEA INDC(NDS)-0658 and 0650).", "lab_check": "For nuclei other than transition-metal guests' own, the method passed its check against 73 measured couplings of 45 centres: HSE06's median error in a coupling's size was 7%, with 65 within 30%. DD-PBE0's was 7%, r²SCAN's 10% and PBEsol's 19%. HSE06's median error in 16 measured quadrupole couplings' sizes was 8%, and 58 of 71 centres had the point group of their source's model. Signs weren't checked, and many of the measured values were read from abstracts or from others' tables. Another 8 measured centres have no finished calculation.", "known_error": "In tests in HSE06 on a few centres, the largest coupling of the atom with the most spin changed by up to 7% in a cell twice as large (5 centres, in SiC, AlN, Si₃N₄ and HfO₂), by up to 3% with a higher cutoff and finer grids (9 centres), and by under 1% when relaxed further (10). In the first two of those tests, weaker couplings changed by up to 11% and 6%. All of those were at the Γ point. For five more centres in smaller cells of InGaZnO₄, In₂O₃ and ZnO, three of them at a mean-value point, the higher cutoff and finer grids changed none by over 4%. In narrower gaps the spin reaches further, and the errors are larger: for Se⁺ in Si, in PBEsol, 512 sites on a mesh changed the nearest Si's coupling by about 20%, and a weaker one by over a factor of two. Each PAW file was tested on a few small radicals or free ions, against all-electron X2C in PySCF in the same functional, with the coupling's operator by our own code. Each isotope below has VASP's error in a for the worst test with s-like spin, and for the worst with pure p or d spin, whose a comes from polarisation alone, where there was such a test. Those errors are percentages of the all-electron HSE06 value, and a positive one lies on the side away from zero. With p or d spin, much of r²SCAN's and PBEsol's difference from HSE06 in a is this error in the core's treatment, so b and the atoms' spins compare the functionals more fairly. The field gradients weren't tested in that way. Quadrupole couplings of B, Zn, Ga, Ge and In may be somewhat off. Searching 61 defects again, with three times the random moves, found a lower state at 7 of their 183 stable charges (4%).", "definitions": "Couplings are for H = S·A·I, with the state's whole spin S, and include the sign of the isotope's magnetic moment. The isotropic part a is the contact term. The axial part b is half of the dipolar principal value of largest size, so an axial tensor has a + 2b along its axis and a − b across it. At g = 2, 28.0 MHz splits a line by 1 mT. Vzz is the electric field gradient's principal value of largest size, and η is |Vxx − Vyy|/|Vzz|. In the methods other than HSE06, b and Vzz are from the principal values whose axes lie nearest to HSE06's. An atom's spin is the net spin, in electrons, of all the space that is nearer to it than to any other atom, so a vacancy's is shared among its neighbours. The parts by angular momentum are those within its PAW sphere, which misses much of a diffuse orbital and can take in some of a neighbour's. Places are in Å from the defect's middle. They and the axes are in the Cartesian frame of the primitive cell below. A small v is a vacancy.", "notes": ["In the search this charge was never the lowest, at any Fermi level in the gap, so it would be seen only out of equilibrium, as after light or irradiation."], "structure_in_HSE06": {"in_words": "One Y lies on an 8-fold site of Hf, with 7 O at 2.17 to 2.36 Å. A 3-fold site of O is empty, 2.16 Å from the Y.", "atoms_as_element_x_y_z_spin": ["Y 0.00 1.06 0.20 0.06", "Si 0.00 -2.28 -1.30 0.55", "O 0.00 3.20 -0.17 0.00", "O 2.17 0.99 0.60 0.00", "O -2.18 0.98 0.61 0.00", "O -1.25 0.96 -1.77 0.02", "O 1.25 0.96 -1.77 0.02", "O 0.00 2.25 2.21 0.00", "O 0.00 -3.40 -0.14 0.09", "O 0.00 -0.28 2.13 0.02", "Hf 0.00 -2.35 1.84 0.04", "O -1.22 -2.27 -2.35 0.06", "O 1.22 -2.28 -2.36 0.06", "O 2.04 -2.23 1.29 0.02", "O -2.04 -2.23 1.29 0.02"]}, "spin_on_all_atoms_by_element": {"HSE06": {"Hf": 0.05, "O": 0.32, "Si": 0.56, "Y": 0.06}, "DD-PBE0": {"Hf": 0.05, "O": 0.32, "Si": 0.56, "Y": 0.07}, "r²SCAN": {"Hf": 0.06, "O": 0.33, "Si": 0.55, "Y": 0.06}, "PBEsol": {"Hf": 0.07, "O": 0.34, "Si": 0.52, "Y": 0.07}}, "isotopes": {"⁸⁹Y": {"I": "1/2", "γ/2π_MHz/T": -2.095, "natural_abundance_percent": 100.0, "tests_on_radicals": {"with pure d spin": "none", "with s-like spin": {"all_electron_a_in_HSE06_MHz": -782, "VASP's_error_percent": {"HSE06": 3, "r²SCAN": 4, "PBEsol": 3}}, "VASP's_error_in_b_in_HSE06_percent": 8}}, "²⁹Si": {"I": "1/2", "γ/2π_MHz/T": -8.465, "natural_abundance_percent": 4.6832, "tests_on_radicals": {"with s-like spin": {"all_electron_a_in_HSE06_MHz": -416, "VASP's_error_percent": {"HSE06": 1, "r²SCAN": -5, "PBEsol": 2}}, "with pure p spin": {"all_electron_a_in_HSE06_MHz": -145, "VASP's_error_percent": {"HSE06": 3, "r²SCAN": -15, "PBEsol": 8}}, "VASP's_error_in_b_in_HSE06_percent": -1}}, "¹⁷O": {"I": "5/2", "γ/2π_MHz/T": -5.774, "Q_barn": -0.0256, "natural_abundance_percent": 0.038, "tests_on_radicals": {"with s-like spin": {"all_electron_a_in_HSE06_MHz": -275, "VASP's_error_percent": {"HSE06": 3, "r²SCAN": 15, "PBEsol": 6}}, "with pure p spin": {"all_electron_a_in_HSE06_MHz": -58.8, "VASP's_error_percent": {"HSE06": 5, "r²SCAN": 69, "PBEsol": 19}}, "VASP's_error_in_b_in_HSE06_percent": 2}}, "¹⁷⁷Hf": {"I": "7/2", "γ/2π_MHz/T": 1.728, "Q_barn": 3.37, "natural_abundance_percent": 18.6, "tests_on_radicals": {"with pure d spin": "none", "with s-like spin": {"all_electron_a_in_HSE06_MHz": 511, "VASP's_error_percent": {"HSE06": 10, "r²SCAN": 10, "PBEsol": 12}}, "VASP's_error_in_b_in_HSE06_percent": -7}}}, "about_the_shells": "No symmetry was imposed on the runs. The approximate point group has those of the crystal's operations that keep the nearby atoms within 0.07 Å (0.2 Å in a flexible network, if its bonds match), and the main spins and their couplings within 15%, in HSE06 or on a mesh if one was run. Spins and tensors are averaged over it, since the supercell and its k-point often have less symmetry than the defect. Where they split like nuclei by more than that, the group found is too low. A shell is the nuclei of one element that lie about as far from the defect's middle and whose principal values match within about 5% of the largest, by symmetry or by chance. Its values are their mean, and its place, neighbours and axis are those of one of them. Only the defect's own atoms, those with the most spin and the most strongly coupled are given, and none that lies nearly as close to the defect's image in the next cell. The values are for one frozen structure, whose spin can be gathered on fewer atoms than ESR finds. A real centre that hops or tunnels between like distortions shows their average, and one on another of the host's sites may differ.", "approximate_point_group": "Cs", "shells": [{"nucleus": "⁸⁹Y", "count": 1, "role": "the defect's own", "place_Å": "0.00 1.06 0.20", "from_the_nearest_atom_with_the_most_spin_Å": 3.66, "neighbours": "7 O at 2.17 to 2.36 Å", "spin_on_each_atom": {"HSE06": 0.065, "DD-PBE0": 0.065, "r²SCAN": 0.063, "PBEsol": 0.068}, "spin_in_its_sphere_in_HSE06": {"s": 0.002, "p": 0.013, "d": 0.017, "f": 0.002}, "isotropic_a_MHz": {"HSE06": -10.8, "DD-PBE0": -10.9, "r²SCAN": -11.2, "PBEsol": -12.2}, "axial_b_MHz": {"HSE06": -2.43, "DD-PBE0": -2.44, "r²SCAN": -2.83, "PBEsol": -2.45}, "principal_values_in_HSE06_MHz": [-15.6, -8.47, -8.19], "axis_of_b_in_HSE06": "0.00 0.95 0.30"}, {"nucleus": "²⁹Si", "count": 1, "role": "the one with the most spin in HSE06", "place_Å": "0.00 -2.28 -1.30", "neighbours": "3 O at 1.61 to 1.62 Å", "spin_on_each_atom": {"HSE06": 0.554, "DD-PBE0": 0.555, "r²SCAN": 0.548, "PBEsol": 0.515}, "spin_in_its_sphere_in_HSE06": {"s": 0.062, "p": 0.12, "d": 0.026}, "isotropic_a_MHz": {"HSE06": -554, "DD-PBE0": -556, "r²SCAN": -573, "PBEsol": -522}, "axial_b_MHz": {"HSE06": -43.9, "DD-PBE0": -44.1, "r²SCAN": -43.5, "PBEsol": -39.7}, "principal_values_in_HSE06_MHz": [-642, -511, -509], "axis_of_b_in_HSE06": "0.00 0.84 0.54"}, {"nucleus": "¹⁷O", "count": 1, "place_Å": "0.00 -3.40 -0.14", "from_the_nearest_atom_with_the_most_spin_Å": 1.62, "neighbours": "1 Si at 1.62 Å and 2 Hf at 2.22 to 2.24 Å", "spin_on_each_atom": {"HSE06": 0.088, "DD-PBE0": 0.088, "r²SCAN": 0.088, "PBEsol": 0.088}, "spin_in_its_sphere_in_HSE06": {"s": 0.007, "p": 0.063}, "isotropic_a_MHz": {"HSE06": -57.2, "DD-PBE0": -57.6, "r²SCAN": -60.5, "PBEsol": -51.8}, "core's_part_of_a_in_HSE06_MHz": 10.3, "axial_b_MHz": {"HSE06": -14.1, "DD-PBE0": -14.2, "r²SCAN": -14.4, "PBEsol": -13.6}, "principal_values_in_HSE06_MHz": [-85.4, -43.8, -42.4], "axis_of_b_in_HSE06": "0.00 0.99 -0.11", "quadrupole_coupling_eQVzz/h_MHz": {"HSE06": 3.66, "DD-PBE0": 3.66, "r²SCAN": 3.46, "PBEsol": 3.39}, "η_in_HSE06": 0.84}, {"nucleus": "¹⁷O", "count": 2, "place_Å": "1.22 -2.28 -2.36", "from_the_nearest_atom_with_the_most_spin_Å": 1.62, "neighbours": "1 Si at 1.62 Å and 2 Hf at 2.13 to 2.29 Å", "spin_on_each_atom": {"HSE06": 0.057, "DD-PBE0": 0.057, "r²SCAN": 0.057, "PBEsol": 0.058}, "spin_in_its_sphere_in_HSE06": {"s": 0.004, "p": 0.045}, "isotropic_a_MHz": {"HSE06": -31.5, "DD-PBE0": -31.8, "r²SCAN": -34.0, "PBEsol": -27.9}, "core's_part_of_a_in_HSE06_MHz": 7.45, "axial_b_MHz": {"HSE06": -9.75, "DD-PBE0": -9.78, "r²SCAN": -10.1, "PBEsol": -9.49}, "principal_values_in_HSE06_MHz": [-51.0, -22.1, -21.5], "axis_of_b_in_HSE06": "-0.30 0.59 0.75", "quadrupole_coupling_eQVzz/h_MHz": {"HSE06": -3.07, "DD-PBE0": -3.07, "r²SCAN": -2.89, "PBEsol": -2.82}, "η_in_HSE06": 0.73}, {"nucleus": "¹⁷⁷Hf", "count": 1, "place_Å": "0.00 -5.58 0.22", "from_the_nearest_atom_with_the_most_spin_Å": 3.64, "neighbours": "8 O at 2.09 to 2.27 Å", "spin_on_each_atom": {"HSE06": 0.01, "DD-PBE0": 0.009, "r²SCAN": 0.01, "PBEsol": 0.011}, "spin_in_its_sphere_in_HSE06": {"s": 0.001, "p": 0.001, "d": 0.007}, "isotropic_a_MHz": {"HSE06": 24.7, "DD-PBE0": 24.5, "r²SCAN": 25.2, "PBEsol": 27.3}, "axial_b_MHz": {"HSE06": 2.05, "DD-PBE0": 2.04, "r²SCAN": 2.03, "PBEsol": 2.29}, "principal_values_in_HSE06_MHz": [28.8, 22.7, 22.6], "axis_of_b_in_HSE06": "0.00 1.00 -0.10"}, {"nucleus": "¹⁷O", "count": 2, "place_Å": "-1.25 0.96 -1.77", "from_the_nearest_atom_with_the_most_spin_Å": 3.5, "neighbours": "1 Si at 1.62 Å, 1 Hf at 2.11 Å and 1 Y at 2.33 Å", "spin_on_each_atom": {"HSE06": 0.019, "DD-PBE0": 0.019, "r²SCAN": 0.019, "PBEsol": 0.02}, "spin_in_its_sphere_in_HSE06": {"s": 0.001, "p": 0.008}, "isotropic_a_MHz": {"HSE06": -4.2, "DD-PBE0": -4.25, "r²SCAN": -5.02, "PBEsol": -3.64}, "core's_part_of_a_in_HSE06_MHz": 1.3, "axial_b_MHz": {"HSE06": -1.85, "DD-PBE0": -1.86, "r²SCAN": -2.12, "PBEsol": -1.88}, "principal_values_in_HSE06_MHz": [-7.9, -2.4, -2.3], "axis_of_b_in_HSE06": "-0.26 0.93 -0.25", "quadrupole_coupling_eQVzz/h_MHz": {"HSE06": -3.28, "DD-PBE0": -3.29, "r²SCAN": -3.08, "PBEsol": -2.97}, "η_in_HSE06": 0.13}, {"nucleus": "¹⁷⁷Hf", "count": 1, "place_Å": "0.00 -2.35 1.84", "from_the_nearest_atom_with_the_most_spin_Å": 3.14, "neighbours": "7 O at 2.06 to 2.24 Å", "spin_on_each_atom": {"HSE06": 0.039, "DD-PBE0": 0.039, "r²SCAN": 0.038, "PBEsol": 0.047}, "spin_in_its_sphere_in_HSE06": {"p": 0.001, "d": 0.015}, "isotropic_a_MHz": {"HSE06": -5.22, "DD-PBE0": -5.27, "r²SCAN": -6.94, "PBEsol": -0.76}, "axial_b_MHz": {"HSE06": 1.96, "DD-PBE0": 1.94, "r²SCAN": 1.92, "PBEsol": 2.39}, "principal_values_in_HSE06_MHz": [-7.31, -7.06, -1.3], "axis_of_b_in_HSE06": "0.00 0.71 -0.70"}, {"nucleus": "¹⁷O", "count": 2, "place_Å": "-2.04 -2.23 1.29", "from_the_nearest_atom_with_the_most_spin_Å": 3.29, "neighbours": "1 Si at 1.63 Å and 2 Hf at 2.11 to 2.31 Å", "spin_on_each_atom": {"HSE06": 0.019, "DD-PBE0": 0.019, "r²SCAN": 0.019, "PBEsol": 0.021}, "spin_in_its_sphere_in_HSE06": {"s": 0.001, "p": 0.007}, "isotropic_a_MHz": {"HSE06": -3.92, "DD-PBE0": -3.96, "r²SCAN": -4.76, "PBEsol": -3.48}, "core's_part_of_a_in_HSE06_MHz": 1.13, "axial_b_MHz": {"HSE06": -1.66, "DD-PBE0": -1.67, "r²SCAN": -1.94, "PBEsol": -1.74}, "principal_values_in_HSE06_MHz": [-7.24, -2.34, -2.19], "axis_of_b_in_HSE06": "-0.52 -0.49 0.69", "quadrupole_coupling_eQVzz/h_MHz": {"HSE06": -3.0, "DD-PBE0": -3.01, "r²SCAN": -2.81, "PBEsol": -2.72}, "η_in_HSE06": 0.96}], "agreement_between_methods": {"about": "Each is against HSE06. The overlap is 1 − Σ|s − s′|/Σ(|s| + |s′|) over all atoms, and is 1 where their spins are the same. The counts and the mean are over the shells above that have a principal value of 5 MHz or more in HSE06, and the mean is of the changes' sizes, in the principal value whose axis lies nearest to that of HSE06's largest. DD-PBE0 has nearly HSE06's share of exact exchange in this host, so their agreement is little test.", "DD-PBE0": {"overlap_of_the_atoms'_spins": 1.0, "shells_with_the_same_sign_of_a": "8 of 8", "same_strongest_shell": true, "mean_change_in_the_largest_principal_value_percent": 1}, "r²SCAN": {"overlap_of_the_atoms'_spins": 0.99, "shells_with_the_same_sign_of_a": "8 of 8", "same_strongest_shell": true, "mean_change_in_the_largest_principal_value_percent": 10}, "PBEsol": {"overlap_of_the_atoms'_spins": 0.96, "shells_with_the_same_sign_of_a": "8 of 8", "same_strongest_shell": true, "mean_change_in_the_largest_principal_value_percent": 13}}, "host_crystal": {"space_group": "I4_1/amd", "primitive_cell_Å": ["3.2906 3.2906 2.9854", "-3.2906 -3.2906 2.9854", "3.2906 -3.2906 -2.9854"], "supercell_matrix": [[3, 1, 1], [-1, 0, 2], [-2, -3, -2]], "nearest_image_Å": 13.7}, "run_times": ["a rough start in PBEsol or PBEsol+U, an HSE06 relaxation, and the couplings in HSE06 and then in the three other methods, in VASP (179 atoms): 11,913 s on 16 vCPUs (AMD EPYC)."]}